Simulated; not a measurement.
{"formula": "Fe2RhIr", "space_group": "P4/mmm", "property": "altermagnetism and spin splitting", "method": {"name": "r²SCAN", "program": "dft", "known_error": "Its classing of a given order agreed with a second analysis for all 137 antiferromagnets in our tests, so it is as sure as the calculated order and structure."}, "notes": ["These values belong to the calculated collinear order, which may well not be the real one, and another order would have others.", "In the calculated order, spins are opposed in all of the Fe–Fe pairs at 2.98 Å and in none at 4.22 Å. The real crystal's pattern can be another.", "The values leave out spin–orbit coupling.", "The remaining notes are on the crystal's structure and ground state.", "r²SCAN puts the magnetic metals Cr, Fe and Co too low in energy beside many of their compounds, so one that has been made can seem unstable, most of all where that element is among its competing phases.", "r²SCAN can give a metal moments that are too large, or that the real one lacks, and can choose the wrong order."], "caution": "The crystal's structure or ground state is in some doubt; see the notes after the results.", "structure": {"cell": {"a": 4.22, "c": 2.985}, "sites": [["Fe", "2e", 0, 0.5, 0.5], ["Rh", "1a", 0, 0, 0], ["Ir", "1c", 0.5, 0.5, 0]], "relaxed_in": "r²SCAN", "starting_structure": "a calculated one from the Alexandria database"}, "values": {"is_altermagnet": false, "largest_spin_moment_within_a_sphere_μB": 3.39, "best_other_order_less_best_altermagnet_meV_per_magnetic_atom": -248}, "ground_state": {"method": "r²SCAN", "program": "dft", "energy_above_hull_meV_per_atom": 6, "magnetic_order": "antiferromagnetic"}, "notes_on_the_results": {"notes": ["It isn't an altermagnet, since a translation takes one spin's atoms to the other's, which makes the two spins' bands the same at every k-point. Of the orders that were searched, the best altermagnet lies 248 meV per Fe higher. That compares the best order of each sort on the structure and k-points of the search's rougher runs, and so leaves out what each gains by relaxing.", "The remaining notes are on the crystal's structure and ground state.", "The crystal's relaxation moved far from the starting structure.", "The crystal's relaxation began in space group Cmmm with 4 atoms in the primitive cell, and ended within 0.03 Å of the higher symmetry of space group P4/mmm."]}}